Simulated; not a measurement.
{"formula": "CaSb3O(PO4)3", "space_group": "P2_1/m", "property": "electric field gradients and quadrupole couplings", "method": {"name": "r²SCAN", "program": "dft", "known_error": "In our tests on 74 crystals, 83 quadrupole couplings of various elements lay typically 10% from the measured ones, and within 25% four times in five, though small ones can be far off."}, "notes": ["The gradients are for atoms at rest. Vzz is the tensor's principal value of largest size. A coupling is the size of eQVzz/h, for the isotope's tabulated quadrupole moment Q (Stone, IAEA, INDC(NDS)-0833, 2021). A site's number counts its element's sites in the structure's order.", "Spin–orbit coupling is left out, which can move the gradients at and beside Sb. In our tests it moved some heavy elements' by next to nothing, and Bi's in Bi₂Se₃ by over half.", "The remaining notes are on the crystal's structure and ground state.", "The gap in r²SCAN is typically 20 to 30% too narrow, by our tests."], "caution": "Some of these results are doubtful; see the notes after them.", "values": {"sites": {"Ca": {"Vzz_1e21_V_per_m2": -5.97, "asymmetry": 0.02, "isotope": "43Ca", "quadrupole_coupling_size_MHz": 5.89, "highest_NQR_line_MHz": 1.26}, "Sb1": {"Vzz_1e21_V_per_m2": 9.75, "asymmetry": 0.54, "Vzz_axis": "at 76° to its shortest bond (to O)", "isotope": "121Sb", "quadrupole_coupling_size_MHz": 128, "highest_NQR_line_MHz": 36.5}, "Sb2": {"Vzz_1e21_V_per_m2": -38.8, "asymmetry": 0.13, "Vzz_axis": "at 20° to its shortest bond (to O)", "isotope": "121Sb", "quadrupole_coupling_size_MHz": 510, "highest_NQR_line_MHz": 152}, "Sb3": {"Vzz_1e21_V_per_m2": -24.4, "asymmetry": 0.53, "Vzz_axis": "towards a neighbouring O", "isotope": "121Sb", "quadrupole_coupling_size_MHz": 320, "highest_NQR_line_MHz": 91.5}, "P1": {"Vzz_1e21_V_per_m2": 1.14, "asymmetry": 0.32}, "P2": {"Vzz_1e21_V_per_m2": 2.38, "asymmetry": 0.7}, "P3": {"Vzz_1e21_V_per_m2": -2.01, "asymmetry": 0.67}, "O1": {"Vzz_1e21_V_per_m2": 13.7, "asymmetry": 0.08, "isotope": "17O", "quadrupole_coupling_size_MHz": 8.46, "highest_NQR_line_MHz": 2.54}, "O2": {"Vzz_1e21_V_per_m2": 7.66, "asymmetry": 0.85, "isotope": "17O", "quadrupole_coupling_size_MHz": 4.74, "highest_NQR_line_MHz": 1.28}, "O3": {"Vzz_1e21_V_per_m2": 12.8, "asymmetry": 0.0, "isotope": "17O", "quadrupole_coupling_size_MHz": 7.95, "highest_NQR_line_MHz": 2.39}, "O4": {"Vzz_1e21_V_per_m2": 8.21, "asymmetry": 0.43, "isotope": "17O", "quadrupole_coupling_size_MHz": 5.08, "highest_NQR_line_MHz": 1.47}, "O5": {"Vzz_1e21_V_per_m2": 11.1, "asymmetry": 0.04, "isotope": "17O", "quadrupole_coupling_size_MHz": 6.9, "highest_NQR_line_MHz": 2.07}, "O6": {"Vzz_1e21_V_per_m2": 9.48, "asymmetry": 0.05, "isotope": "17O", "quadrupole_coupling_size_MHz": 5.87, "highest_NQR_line_MHz": 1.76}, "O7": {"Vzz_1e21_V_per_m2": 8.93, "asymmetry": 0.83, "isotope": "17O", "quadrupole_coupling_size_MHz": 5.53, "highest_NQR_line_MHz": 1.5}, "O8": {"Vzz_1e21_V_per_m2": 9.24, "asymmetry": 0.66, "isotope": "17O", "quadrupole_coupling_size_MHz": 5.72, "highest_NQR_line_MHz": 1.6}, "O9": {"Vzz_1e21_V_per_m2": 9.2, "asymmetry": 0.56, "isotope": "17O", "quadrupole_coupling_size_MHz": 5.69, "highest_NQR_line_MHz": 1.62}, "O10": {"Vzz_1e21_V_per_m2": 8.72, "asymmetry": 0.43, "isotope": "17O", "quadrupole_coupling_size_MHz": 5.4, "highest_NQR_line_MHz": 1.57}}}, "structure": {"cell": {"a": 8.326, "b": 6.89, "c": 10.958, "beta": 104.79}, "sites": [["Ca", "2e", 0.3789, 0.25, 0.8046], ["Sb", "2a", 0, 0, 0], ["Sb", "2e", 0.3449, 0.25, 0.2453], ["Sb", "2e", 0.7482, 0.25, 0.4304], ["P", "2e", 0.1742, 0.25, 0.5111], ["P", "2e", 0.6903, 0.25, 0.0941], ["P", "2e", 0.7532, 0.25, 0.7445], ["O", "2e", -0.0103, 0.25, 0.4384], ["O", "2e", 0.1279, 0.25, 0.1244], ["O", "2e", 0.2724, 0.25, 0.4098], ["O", "2e", 0.515, 0.25, 0.0085], ["O", "2e", 0.6854, 0.25, 0.2342], ["O", "2e", 0.8352, 0.25, 0.6359], ["O", "2e", 0.9024, 0.25, 0.8642], ["O", "4f", 0.2199, 0.5587, 0.9232], ["O", "4f", 0.224, 0.0744, 0.6003], ["O", "4f", 0.3609, 0.5751, 0.2509]], "relaxed_in": "r²SCAN", "starting_structure": "a calculated one from the Materials Project"}, "ground_state": {"method": "r²SCAN", "program": "dft", "energy_above_hull_meV_per_atom": 138, "magnetic_order": "none"}, "notes_on_the_results": {"notes": ["By Löwdin's projections, Sb1's p orbital along the axis of Vzz holds 0.47 electrons, and the two across it 0.53 each on average; Sb2's p orbital along the axis of Vzz holds 0.71 electrons, and the two across it 0.50 each on average; Sb3's p orbital along the axis of Vzz holds 0.69 electrons, and the two across it 0.50 each on average. These counts move charge from anions to cations, so they compare only between sites with like neighbours, and to about 0.03 electron. In our tests such counts followed large changes of a gradient, but not always those of about 10%.", "Where the asymmetry is near 1, Vzz's sign and axis say little.", "The remaining notes are on the crystal's structure and ground state.", "Started from a learned potential's guess instead, DFT relaxes the crystal into another form, with space group P2_1/m and 15.20 Å³ per atom, which is 39 meV per atom lower, and which the energy above the hull doesn't count."]}, "run_times": {"this_property": ["r²SCAN single point with electric field gradients (40 atoms, 72 k-points): 24 s on 16 vCPUs (AMD EPYC).", "r²SCAN single point (40 atoms, 72 k-points): 32 s on 16 vCPUs (AMD EPYC).", "Together these used 15 vCPU-minutes."]}}